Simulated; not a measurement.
{"step": "MoO(NH2)Cl4* → MoO(NH)Cl4* + H*", "face": "β-Mo₂N(001)", "about": "Part of a network of reactions for the thermal atomic layer deposition of Mo2N on itself. The slab was cut from the crystal at rev-vdW-DF2's lattice (a = 4.244, c = 7.987 Å), and is 10.3 Å thick, with its lowest 67% of atoms held and Mo and N outermost. In rev-vdW-DF2 it had the lowest surface energy of 12 endings with the film's own formula, of 8 low-index faces that aren't polar, each in its smallest cell. In rev-vdW-DF2's tests of this slab with Cl, CO and an adatom, a finer k-mesh than the energies' moved an energy of adsorption by up to 0.03 eV (1.3%), a wider cell (where the site was the same) by 0.01 eV (0.4%), and more held layers by 0.01 eV (0.6%), where the percentages are of those energies' mean size. In rev-vdW-DF2 3.5% of the bulk crystal's phonon modes are imaginary, down to 125i cm⁻¹, so it may distort, though this slab didn't. By that functional's static energies this ending would take up more N wherever the film is stable, so a lone fragment here binds to a face that would probably be partly covered. Vibrations are taken on a rigid slab, so by the reduced mass the stretch of a bond to one of its N, other than H's, can be a quarter or more too low. The film is taken to be this form of the crystal, though it may grow in another, or be amorphous.", "method": "Plane-wave PAW DFT in our DFT code. rev-vdW-DF2 made the structures and vibrations, from starts that learned potentials proposed, and r²SCAN+rVV10, optB88-vdW and RPBE are single points on those structures. optB88-vdW is close kin to rev-vdW-DF2, so their agreement shows little, and RPBE has no dispersion, so it binds large fragments too weakly. A star marks what is adsorbed. Each fragment is alone in its cell on a clean face, where a film that grows is crowded and rough. Energies are electronic, with no zero-point energy unless they say so. The slab is Mo72N36, with its lowest 72 atoms held, in a cell of 1.08 nm² by 27.5 Å, with a dipole correction. Its k-mesh is 2×2 shifted for structures and 3×3 shifted for energies, which are extrapolated from a Gaussian smearing of 0.2 eV. Each energy had a search for lower electronic states. rev-vdW-DF2's also tested for a magnet, and the other methods have spin only where it found one. Wavenumbers are with the slab held still, so by the reduced mass the stretch of a bond to one of its atoms is too low, by up to about half where that atom is much the lighter. Reactants and products are each at their lowest found, and apart, from runs that aren't among those timed here. Atoms count as bonded within 1.22 times the sum of their covalent radii plus 0.1 Å, and hollows of different stacking aren't told apart.", "search": "The learned potential PET-MAD began 18 scans and 40 guesses with the bonds half made, and refined the lowest, which it also tried at 24 other places. Another learned potential climbed from 32 copies of the lowest tops. DFT tried 2 of the lowest paths, and a lower one may exist. Moves between sites and conformers are taken to be faster than the step. One calculator jumped between all these structures, which is the likely cause of any warning on its trajectory's energy.", "known_errors": ["Against 15 barriers of small molecules on Ru, Rh, Ir and NiAl, derived from measurements (three are those of functionals that match molecular beams, one of them RPBE), the mean absolute error was 0.41 eV (46% of the mean size) in rev-vdW-DF2, 0.50 (55%) in r²SCAN+rVV10, 0.35 (39%) in optB88-vdW and 0.16 (18%) in RPBE. On average rev-vdW-DF2 put the 7 from the gas 0.56 eV (77%) too low, the 5 splittings on the surface 0.29 eV (31%) too low and the 3 recombinations 0.28 eV (22%) too high. In rev-vdW-DF2, 29 differences between them of over 0.2 eV (0.87 on average) were 58% off, and 86% had the right sign. So rev-vdW-DF2 missed our pass mark (0.2 eV and 25%, with differences under 50% off and 85% right in sign). RPBE met it. Trends between faces are barely tested. No measured case had a halogen, a precursor or a large ligand, or was on Mo or a silicide.", "In all 26 whole reactions that were checked against tabulated enthalpies (of metal halides, carbonyls and RuO₄), all four methods put the way from the gaseous precursor to the film too far uphill, by a mean 1.6 to 1.9 eV a molecule (47% to 57% of the mean size). Their spread doesn't show this error, and how it's shared among the steps is unknown.", "A random 162 steps were searched again on PET-MAD alone, about three times as hard and from another seed. In rev-vdW-DF2 its top was over 0.1 eV lower (about 14% of a typical barrier) in 24, and that much higher in 11. Only 10 of the lower ones were converged saddles that lead to the products, and those were at most 0.5 eV lower.", "As a test of the program alone, VASP made r²SCAN+rVV10 single points on the same structures for 1099 steps of smaller fragments without spin. Its barriers differed from our DFT code's by a mean 0.004 eV (0.6% of their mean size), and by at most 0.03."], "outcome": "The top is a saddle that was converged on DFT's forces, with a negative curvature along its mode. DFT relaxations from its two sides gave the structures before and after it. Those could stop at 0.05 eV/Å, so either may be a shelf and no true minimum.", "top_above_the_reactants_eV": {"rev-vdW-DF2": 1.19, "r²SCAN+rVV10": 1.49, "optB88-vdW": 1.21, "RPBE": 1.31, "range": "0.30 eV, 23% of their mean size (0.30 eV without RPBE)"}, "reaction_energy_eV": {"rev-vdW-DF2": 0.16, "r²SCAN+rVV10": 0.44, "optB88-vdW": 0.21, "RPBE": 0.23, "range": "0.28 eV, 108% of their mean size (0.28 eV without RPBE)", "signs": "agree"}, "rates": {"about": "By transition-state theory, at kT/h over the highest in free energy of the top and the two sides, with no tunnelling, diffusion or count of equivalent paths. Where two fragments meet, a constant is per site, and is to be multiplied by both coverages. The adsorbate's atoms vibrate harmonically on a rigid slab, with imaginary modes and those under 50 cm⁻¹ raised to that, which understates the entropy of what is loosely bound.", "°C": [200, 300, 400], "forward": {"rev-vdW-DF2_zero_point_change_to_the_top_eV": -0.2, "rev-vdW-DF2_prefactor_over_the_top_at_300_°C_per_s": "5.5e+12", "log10_rate_constant_per_s": {"rev-vdW-DF2": [2.2, 4.1, 5.4], "r²SCAN+rVV10": [-1.0, 1.5, 3.2], "optB88-vdW": [2.0, 3.9, 5.3], "RPBE": [0.9, 3.0, 4.5], "range": [3.2, 2.6, 2.2], "range_without_RPBE": [3.2, 2.6, 2.2]}}, "backward": {"rev-vdW-DF2_zero_point_change_to_the_top_eV": 0.01, "rev-vdW-DF2_prefactor_over_the_top_at_300_°C_per_s": "4.4e+12", "log10_rate_constant_per_s": {"rev-vdW-DF2": [1.6, 3.5, 4.9], "r²SCAN+rVV10": [1.4, 3.4, 4.7], "optB88-vdW": [2.0, 3.8, 5.2], "RPBE": [1.0, 3.1, 4.5], "range": [1.0, 0.7, 0.7], "range_without_RPBE": [0.6, 0.4, 0.5]}}}, "in_rev-vdW-DF2": {"apart": {"MoO(NH2)Cl4*": "Mo to 3 Mo; Cl to 1 Mo (×3); N to 1 Mo; O to 4 Mo", "MoO(NH)Cl4*": "Mo to 3 Mo; Cl to 1 Mo (×3); N to 1 Mo; O to 4 Mo", "H*": "H to 4 Mo"}, "along_the_path": {"before": {"eV_against_the_top_on_the_structures_mesh": -1.12, "parting_N6–H7_Å": 1.03, "bonded": "Mo to 4 Mo; Cl to 1 Mo (×3); N to 1 Mo; O to 4 Mo"}, "top": {"eV_against_the_top_on_the_structures_mesh": 0.0, "parting_N6–H7_Å": 1.53, "bonded": "Mo to 3 Mo; Cl to 1 Mo (×3); N to 1 Mo; H to 1 Mo; O to 4 Mo"}, "after": {"eV_against_the_top_on_the_structures_mesh": -0.78, "parting_N6–H7_Å": 2.82, "bonded": "Mo to 3 Mo; Cl to 1 Mo (×3); N to 1 Mo; H to 1 Mo; O to 4 Mo"}}, "at_the_top": {"bonds_to_the_slab_Å": {"Mo1–Mo(s)": [2.65, 2.93, 3.47], "Cl2–Mo(s)": [2.42], "Cl3–Mo(s)": [2.47], "Cl5–Mo(s)": [2.45], "N6–Mo(s)": [2.05], "H7–Mo(s)": [1.97], "O9–Mo(s)": [2.07, 2.18, 2.2, 2.24]}, "own_bonds_Å": {"Mo1–Cl2": 2.43, "Mo1–Cl3": 2.61, "Mo1–Cl4": 2.35, "Mo1–Cl5": 2.57, "Mo1–N6": 1.95, "N6–H8": 1.03, "Mo1–O9": 2.17}, "bader_charge_e": -2.44, "bader_charges_e": {"Mo1": 1.56, "Cl2": -0.52, "Cl3": -0.56, "Cl4": -0.52, "Cl5": -0.53, "N6": -1.02, "H7": -0.1, "H8": 0.39, "O9": -1.15}, "work_function_eV": {"clean": 4.15, "with_it": 5.44}, "d_band_centre_of_the_bonded_atoms_when_clean_eV": -0.33, "largest_move_of_a_slab_atom_Å": 0.54, "wavenumbers_cm-1": "1215i 68 74 102 110 138 147 162 166 178 201 239 249 265 276 301 342 343 448 474 541 655 704 754 885 1188 3371", "structure_Å": "Mo1 0.00 0.00 1.88; Cl2 -1.50 1.90 2.11; Cl3 1.97 1.67 2.24; Cl4 -0.27 -0.17 4.21; Cl5 1.93 -1.65 2.27; N6 -1.39 -1.36 1.71; H7 -2.89 -1.11 1.50; H8 -1.59 -2.12 2.37; O9 1.02 -0.12 -0.04; Mo(s) -0.88 -1.28 -0.27; Mo(s) 2.09 1.79 -0.23; Mo(s) -0.90 1.83 -0.23; Mo(s) 2.53 -1.53 -0.09; Mo(s) -3.83 -1.28 -0.21; Mo(s) 0.64 0.38 -2.13"}}, "doubts": ["Some of these results are doubtful; see the notes after them."], "notes_on_the_results": {"doubts": ["MoO(NH2)Cl4* has a moment in r²SCAN+rVV10 that differs from rev-vdW-DF2's by over 2 μB, so that energy may include the slab's own magnetism."]}, "run_times": ["a search for a fragment's poses with the learned potential PET-MAD (117 atoms): 1,511 s on 16 vCPUs (AMD EPYC).", "a search for a step's saddles with the learned potential PET-MAD (117 atoms): 1,824 s on 16 vCPUs (Intel Xeon).", "rev-vdW-DF2 search for a saddle and its ends in our DFT code, with the learned potential PET-MAD choosing the steps (117 atoms): 1,088 s on 16 vCPUs (AMD EPYC).", "rev-vdW-DF2 relaxation of a slab in our DFT code (108 atoms): 56 s on 16 vCPUs (AMD EPYC).", "rev-vdW-DF2 single point on a slab in our DFT code, with a search for lower electronic states, 3 runs (108 to 117 atoms): 31 to 1,487 s each on 16 vCPUs (AMD EPYC, Intel Xeon).", "r²SCAN+rVV10 single point on a slab in our DFT code, with a search for lower electronic states, 2 runs (108 to 117 atoms): 227 to 264 s each on 16 vCPUs (AMD EPYC).", "optB88-vdW single point on a slab in our DFT code, with a search for lower electronic states, 2 runs (108 to 117 atoms): 95 to 110 s each on 16 vCPUs (AMD EPYC, Intel Xeon).", "RPBE single point on a slab in our DFT code, with a search for lower electronic states, 2 runs (108 to 117 atoms): 59 to 122 s each on 16 vCPUs (AMD EPYC, Intel Xeon).", "searches for saddles and their ends with a learned potential, and not DFT (117 atoms): 11 s on one shared H100.", "rev-vdW-DF2 force constants of an adsorbate by finite differences in our DFT code, 2 runs (117 atoms): 677 to 3,176 s each on 16 vCPUs (Intel Xeon)."]}